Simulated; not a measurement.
{"material": "amorphous La₆₄Si₃₆ oxynitride with 13% N", "family": "silicate, aluminate and oxynitride glasses", "design": {"Al": 0, "Mg": 0, "Sr": 0, "La": 64, "Y": 0, "Sc": 0, "Ta": 0, "Ti": 0, "nitrogen": 13}, "nominal_atomic_percent": {"La": 24.83, "Si": 13.97, "O": 53.25, "N": 7.96}, "method": "A learned potential (a NEP fitted to r²SCAN) cooled 16 melts of about 401 atoms from 3599 K at 7 K/ps in LAMMPS. Anions were kept from pairing in the melts, and any percentage of N in the name is of the anions. The densities and neighbours are the potential's, at 300 K, over the 16 that stayed amorphous. The mean coordination counts the anions around a cation, which lie within 3.2 Å of La and 2.1 Å of Si, or 0.1 Å more for nitrogen. The neighbours are counted in the same way. The rest are means over small cells, which the potential quenched faster. r²SCAN in the DFT code relaxed the atoms without spin, in a cell whose volume the potential had set, and HSE06 was run on the result. A gap lies between a cell's highest filled and lowest empty levels at Γ, so tail and defect states count. The formation energy is from the elements' crystals and O₂ and N₂ molecules, with no correction. The quench is many orders of magnitude faster than any real melt's, and the glass has no hydrogen or pores, so a deposited film may be denser or lighter. This composition may crystallise, unmix or lose nitrogen when it is really melted.", "check_against_measurements": {"summary": "This method's density was compared with 56 measurements on bulk silicate, aluminate and oxynitride glasses, of which 23 were new after the potential's last refit. It was 4% low on average and 11% low at worst, in the only glass with Ta, and a change between two glasses was off by 3.7% (root mean square). Only one glass had Ti, and every one with nitrogen also had Mg, Sr, Sc, Y or La. The number density is the same quantity over the known mean mass, so it has the same errors. No deposited film was compared, and nor was any gap, formation energy or coordination number.", "properties": {"density": {"bar": "met", "least_change_taken_as_resolved": "8%"}, "number density": {"bar": "met", "least_change_taken_as_resolved": "8%"}}}, "density_g_per_cm3": {"mean": 5.224, "standard_error": 0.01}, "atoms_per_nm3": {"mean": 65.462, "standard_error": 0.128}, "mean_coordination": {"mean": 5.985, "standard_error": 0.013}, "formation_energy_ev_per_atom": {"mean": -3.195, "standard_error": 0.011}, "r2scan_gap_ev": {"mean": 3.556, "standard_error": 0.098}, "hse06_gap_ev": {"mean": 4.533, "standard_error": 0.105}, "each_glass_density_g_per_cm3": [5.247, 5.322, 5.257, 5.199, 5.243, 5.223, 5.163, 5.261, 5.269, 5.22, 5.192, 5.231, 5.189, 5.185, 5.178, 5.211], "neighbours": {"La": {"O": {"number": 6.324, "distance_angstrom": 2.56}, "N": {"number": 0.776, "distance_angstrom": 2.69}}, "Si": {"O": {"number": 3.003, "distance_angstrom": 1.649}, "N": {"number": 0.997, "distance_angstrom": 1.709}}}, "small_cells": {"asked": 6, "relaxed": 6, "with_hse06": 6, "whose_relaxation_ended_early": 0, "with_crystalline_order": 0}, "run_times": ["a learned potential's quench at 7 K/ps in LAMMPS, 4 melts to a run, 4 runs (402 atoms): 2,241 to 2,268 s each on 4 vCPUs (Intel Xeon).", "a learned potential's quench of 6 small cells in LAMMPS (80 atoms): 221 s on 4 vCPUs (AMD EPYC).", "r²SCAN relaxation, 6 runs (80 to 82 atoms): 41 to 61 s each on 16 vCPUs (AMD EPYC).", "r²SCAN single point, 6 runs (80 to 82 atoms): 7 to 18 s each on 16 vCPUs (AMD EPYC, Intel Xeon).", "HSE06 single point, 6 runs (80 to 82 atoms): 15 to 43 s each on 16 vCPUs (AMD EPYC, Intel Xeon)."]}